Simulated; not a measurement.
{"formula": "RbGaPH", "space_group": "P3m1", "property": "relaxed structure and formation energy", "method": {"name": "r²SCAN", "program": "dft", "known_error": "On compounds other than oxides and halides in our tests, it missed measured formation enthalpies by 0.06 eV per atom and volumes by 1.6% on average. Its competing phases and elements may have used any of our builds. Put on one zero, their energies agreed within 0.13 meV per atom in nine of ten, but about one magnetic run in fifty ended in another state."}, "notes": ["A learned potential took the relaxation's first steps, and DFT finished it. No distortion of lower symmetry was looked for, except any that an order of spins or orbitals brings, so the crystal may be unstable against one.", "The hull is built from a list of measured and predicted phases of these elements, in the same method. Most of those were relaxed by a learned potential and then loosely by DFT, which in a few left the potential's cell as it was.", "The formation energy leaves out zero-point energy, which matters with so much hydrogen.", "The formation energy is relative to bcc Rb, α-Ga, black P (measured enthalpies usually start from red P or else from white P, which lies higher) and H₂ molecules.", "Our list of phases has no other structure of this formula, so none was compared.", "The gap in r²SCAN is typically 20 to 30% too narrow, by our tests."], "values": {"formation_energy_eV_per_atom": -0.47, "energy_above_hull_meV_per_atom": 0, "cohesive_energy_eV_per_atom": 2.8, "band_gap_eV": 2.09, "gap_is_direct": true, "least_direct_gap_eV": 2.09, "density_g_per_cm3": 3.64, "volume_Å3_per_atom": 21.33, "magnetic_order": "none", "dimensions_of_bonding": 3, "is_polar": true, "nearest_neighbours_Å": {"Ga–H": 1.63, "Ga–P": 2.4, "Rb–H": 2.66}, "neighbours": {"Rb": "3 H at 2.66 Å and 3 P at 3.42 Å [RbH₃P₃ octahedron, angles 71 to 96°]", "Ga": "1 H at 1.63 Å and 3 P at 2.40 Å [GaHP₃ tetrahedron]", "P": "3 Ga at 2.40 Å and 3 Rb at 3.42 Å", "H": "1 Ga at 1.63 Å and 3 Rb at 2.66 Å"}, "shortest_distances_of_other_pairs_Å": {"Rb–Ga": 3.77, "Rb–Rb": 3.96, "Ga–Ga": 3.96}, "lowest_mixture_of_other_formulas": [{"formula": "Rb2GaP2", "space_group": "P2_1/c", "share_of_atoms": 0.417, "formation_energy_eV_per_atom": -0.588, "structure_is_by_analogy": true}, {"formula": "RbGaH4", "space_group": "Pnma", "share_of_atoms": 0.25, "formation_energy_eV_per_atom": -0.262, "structure_is_from": "the Materials Project"}, {"formula": "GaP", "space_group": "F-43m", "share_of_atoms": 0.167, "formation_energy_eV_per_atom": -0.526, "structure_is_from": "the Materials Project"}, {"formula": "RbGaH2", "space_group": "Pnma", "share_of_atoms": 0.167, "formation_energy_eV_per_atom": -0.307, "structure_is_from": "the Materials Project"}], "energy_above_that_mixture_meV_per_atom": -21}, "structure": {"cell": {"a": 3.96, "c": 6.282}, "sites": [["Rb", "1a", 0, 0, 0], ["Ga", "1b", "1/3", "2/3", 0.4766], ["P", "1c", "2/3", "1/3", 0.5947], ["H", "1b", "1/3", "2/3", 0.2175]], "relaxed_in": "r²SCAN", "before_relaxation": {"source": "a calculated one, made by putting other elements into a structure from the Materials Project or the Crystallography Open Database and relaxing it with the learned potential PET-OMat", "space_group": "P3m1", "cell": {"a": 3.983, "c": 6.433}, "sites": [["Rb", "1a", 0, 0, 0], ["Ga", "1b", "1/3", "2/3", 0.4833], ["P", "1c", "2/3", "1/3", 0.6049], ["H", "1b", "1/3", "2/3", 0.2263]]}}, "notes_on_the_results": {"notes": ["Through its 3 P and 1 H, Ga shares corners with 6 Ga (Ga–P–Ga 111°). That count leaves out Rb.", "No moments survive from a start with parallel spins.", "The band gap is direct, at A."]}, "run_times": {"relaxation_and_ground_state": ["r²SCAN single point, 2 runs (4 atoms): 3 s (144 k-points, spin-polarised) and 5 s (450 k-points) on 4 vCPUs (AMD EPYC).", "r²SCAN relaxation (4 atoms, 144 k-points, 6 steps): 7 s on 4 vCPUs (Intel Xeon Platinum 8488C).", "r²SCAN single point with band energies, 2 runs (4 atoms, 144 k-points): 6 s (bands at 10 k-points) and 7 s (bands at 99 k-points) on 4 vCPUs (Intel Xeon).", "Together these used 1.9 vCPU-minutes."]}}